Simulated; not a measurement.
{"formula": "Y6Ge3S14", "space_group": "P3", "property": "refractive index and optical absorption", "method": {"name": "r²SCAN by independent particles, moved to HSE06's gap, without excitons, local fields, phonons or spin–orbit coupling", "program": "dft", "known_error": "In our tests on 54 crystals with direct gaps over 1.2 eV, it missed the refractive index measured below the gap by 3% on average, while Abbe numbers were about a quarter too high, and absorption near the edge was often only half the measured."}, "notes": ["The onsets share the error of HSE06's gap. In our tests on 150 semiconductors to which it gave 1 to 4 eV, HSE06 missed the measured gap by 0.3 eV on average, and was up to about 1 eV too narrow in ionic ones.", "Coordinates of k are in the reciprocal axes of the conventional cell.", "The remaining notes are on the crystal's structure and ground state.", "The gap in r²SCAN is typically 20 to 30% too narrow, by our tests."], "values": {"refractive_index_at_long_wavelengths": 2.7, "electronic_permittivity": 7.3, "refractive_index_at_589_nm": 3.01, "refractive_index_at_589_nm_by_polarisation": {"across c": 2.99, "along c": 3.05}, "birefringence_at_long_wavelengths": 0.042, "birefringence_at_589_nm": 0.055, "abbe_number": null, "onset_of_direct_absorption_at_1_per_μm_eV": 2.13, "onset_above_band_gap_eV": 0.14, "onset_of_direct_absorption_at_10_per_μm_eV": 2.78, "direct_absorption_at_589_nm_per_μm": 0, "efficiency_of_an_ideal_solar_cell_0.5_μm_thick_by_direct_absorption_percent": 17.4}, "structure": {"cell": {"a": 9.822, "c": 5.906}, "sites": [["Y", "3d", 0.0256, 0.4714, 0], ["Y", "3d", 0.3034, 0.193, 0.5149], ["Ge", "1a", 0, 0, 0.0908], ["Ge", "1b", "1/3", "2/3", 0.5789], ["Ge", "1c", "2/3", "1/3", 0.2234], ["S", "1a", 0, 0, 0.7177], ["S", "1b", "1/3", "2/3", 0.2072], ["S", "3d", 0.0896, 0.2351, 0.2494], ["S", "3d", 0.1889, 0.7569, 0.7404], ["S", "3d", 0.4047, 0.2293, 0.9513], ["S", "3d", 0.515, 0.0786, 0.4466]], "relaxed_in": "r²SCAN", "starting_structure": "a calculated one from the Alexandria database"}, "ground_state": {"method": "r²SCAN", "program": "dft", "energy_above_hull_meV_per_atom": 27, "magnetic_order": "none"}, "notes_on_the_results": {"notes": ["Every transition is moved up by 0.49 eV, which makes the least direct gap 2.11 eV, as in HSE06. The band gap in HSE06 is 1.99 eV, and without phonons nothing is absorbed between the two.", "The transition across r²SCAN's least direct gap, at a point near k = (0.33, 0.33, 0.49), is forbidden or nearly so: its Kane energy 2|p|²/m is under 0.01 eV. The first transition at that point whose mean Kane energy is 1 eV or more lies 2.03 eV higher.", "The polarisations' onsets lie close together: their spread, from where one reaches 1 per μm to where all do, is 0.02 eV.", "Up to 9 eV, the mean ε₂, smoothed, has peaks of 1.8 at 2.8 eV and 11 at 5.7 eV.", "The mean index rises by 0.1383 from 656 to 486 nm, for an Abbe number of 14.6, which doesn't count, since the crystal absorbs at or near those wavelengths.", "Sunlight (AM1.5G) offers 14.7 mA/cm² above the band gap of 1.99 eV, of which a film 500 nm thick on a mirror, with no reflection at its front, absorbs 11.2 by direct transitions. With only the radiative loss of a perfect absorber with that gap, a film's efficiency would be 17.4%."]}, "run_times": {"this_property": ["HSE06 single point with band energies (23 atoms, 24 k-points, bands at 3 k-points): 67 s on 16 vCPUs (AMD EPYC).", "r²SCAN single point with independent-particle optics, 2 runs (23 atoms, 36 k-points): 48 s (1 k-point for the optics, 68 empty bands) and 14 min (123 empty bands) on 4 vCPUs (AMD EPYC).", "Together these used 77 vCPU-minutes."]}}